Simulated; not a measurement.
{"subject": "A step of wet etching: the Ge–Si bond of Ge(SiH₃)₃–SiH₃, attacked in water by H₂O₂ with F⁻, as an oxidant, with 3 further water molecules", "context": "The cluster is a free molecule that stands for one site of SiGe, with no lattice to hold it. The etchant is met in buffered HF with H₂O₂. Clusters and etchants are crossed systematically, so this needn't be a workable etch, and one step's rate isn't a film's etch rate.", "cluster_smiles": "[SiH3][Ge:1]([SiH3])([SiH3])[SiH3:2]", "etchant_smiles": "[OH:3][OH:4].[F-]", "numbered_atoms": "1 is the centre, 2 leaves it, and 3 or an atom like it attacks, and parts from 4. Protons on N, O, S and halogens are free to move, so the names are of the starting forms.", "total_charge": -1, "method": {"search": "A learned potential (OrbMol-v2), with a correction for the solvent that we fitted to DFT, searched at random for the complexes, intermediates and saddles, with protons passing directly or by way of the other molecules. It kept only paths on which the named etchant breaks the named bond, though a water may bind the centre too, and which leave the cluster's other bonds whole. So an attack by another of the molecules, on another bond or on a capping group may be faster. Most of that search ran on a quicker network that we taught to copy the potential, which then refined the lowest. A further search sought only a 1,2-shift, in which the oxidant's O binds one end of the bond, and the other end moves on to it as the oxidant splits. All structures are closed shells, so no path by way of radicals, or of the solid's own electrons and holes, was searched.", "structures_and_vibrations": "B3LYP-D4 in PySCF, in a C-PCM continuum of water with SMD's radii (but at least 2 Å for metals), then converged the lowest candidates, followed each saddle downhill to both its ends by relaxations in short steps, and gave the vibrations, by differences of its forces. Its basis is def2-SVP on H to F, and def2-TZVP on heavier atoms without the main groups' f functions, with diffuse functions on N, chalcogens and halogens. Every structure, vibration and energy here is from DFT or beyond. ", "energies": "Final energies are single points by PySCF, in the def2-TZVPD basis with density fitting, in SMD's continuum of water at 25 °C, with SMD18's radii for Br and I and at least 2 Å for each metal. Elements past Kr have def2's scalar-relativistic core potentials, and there is no other relativity, no spin–orbit coupling and no counterpoise correction. The second continuum is C-PCM, with 1.2 times the van der Waals radii (1.32 Å for H, and at least 2.4 Å for metals) and no surface tensions. The values in a vacuum are on the same structures. There most ions with two or more negative charges don't bind their last electrons, which only the basis holds in. CCSD(T) is a composite estimate of its basis limit in a vacuum, with ωB97M-V's solvation energy added: Hartree–Fock in quadruple zeta, MP2's correlation extrapolated from triple and quadruple zeta (both by PySCF), and Psi4's DLPNO-CCSD(T) less its local MP2 in triple zeta, with its normal cut-offs, but for a tight one on pairs and looser ones on triples. The bases are jun-cc-pV(n+d)Z for H, B to F and Al to Cl, cc-pwCVnZ for the d block, and aug-cc-pwCVnZ less its highest diffuse shell for the heavier p block, with core potentials from Cu on. The d block's outer cores and the heavier p block's d shells are correlated, and other cores are frozen. On 14 small reactions of ours, the local approximation was 0.014 eV (0.6% of their mean size) from canonical CCSD(T) on average, and at most 0.04 eV (3%), and bound every complex a little too weakly. ωB97M-V was repeated in def2-QZVPPD, as a check of the basis. Psi4 repeated ωB97M-V as a second code, with PCMSolver's IEF-PCM on the same spheres, in the median of five tilings. It began from PySCF's orbitals in a small basis, and took from PySCF SMD's surface tensions and any core potentials' integrals.", "charges_and_bond_orders": "Charges, Wiberg's bond orders (both in intrinsic atomic orbitals) and frontier levels are ωB97M-V's in SMD. Atoms are numbered by their lines in that point's own structure, and angles are in degrees.", "free_energies": "A free energy adds to each method's energy the zero-point and thermal terms of a rigid rotor and harmonic oscillator, with Grimme's free-rotor entropy for soft modes, at 1 mol/L. Each state is the lowest arrangement that was found for it, with no symmetry number or entropy of conformers, so values are for one bond. Changes of conformer and of hydrogen bonds, the moves of protons away from an intermediate's centre or within the reactants' and products' complexes, and a metal's uptake of water are all taken to be fast.", "barriers_and_rates": "The barrier is the largest rise in free energy along the path, from the separate reactants, their complex, or any intermediate that is reached before that rise's top. B3LYP-D4, with estimated thermal terms, judges which minima off the path are so reached. But where such a minimum seemed deep enough to raise the barrier, and its way in lay within about 30 kJ/mol of that top, ωB97M-V at 25 °C settles it for all methods. Every method's barrier is along the path that is lowest by ωB97M-V, which needn't be its own lowest. Rates are Eyring's, with no tunnelling or recrossing. The continuum is that of pure water at 25 °C at every temperature, which is a rough stand-in for a hot or concentrated bath, and its own entropy is counted in the energy. Bringing molecules together costs a gas's entropy here, so a barrier from the separate reactants probably grows too fast with temperature, by roughly 15 kJ/mol in 100 K, and these rates give no reliable activation energy."}, "known_errors": "These calculations missed their check against measurements, in every method. On 31 measured rates of molecules in water, ωB97M-V's barriers are 13 kJ/mol (17%) off on average, which is over a hundredfold in rate. It orders 49 of 53 clearly different pairs of molecules' rates rightly, but its differences are about as far off as the measured ones are large. Against 19 etch rates of Si, Ge and their compounds, each taken as one site's barrier, it's 27 kJ/mol (30%) off, and orders only 16 of 21 clear pairs rightly, so it doesn't predict selectivities. Its 22 activation energies are 30 kJ/mol (51%) too low on average. No molecule tested an oxidation, fluoride's attack on Si, or any bond of Si or Ge but Si–O, and nothing tested HfO₂, ZrO₂, a low-k film or any III–V compound but AlN. For bonds of Ge, ωB97M-V rightly makes SiGe slower than Si in TMAH, but with a barrier 40 kJ/mol (46%) too high. That of Ge in H₂O₂ is 57 (83%) too high, which wrongly makes it slower than Si there, though it really etches far faster. In our oxidations by peroxides, ωB97M-V is on average 14 kJ/mol (about 12% of the barrier) above CCSD(T) at 100 highest saddles whose O–O is over 1.7 Å, by up to 49, but on average level with it at 292 shorter ones. So a barrier with a long O–O is probably too high, and its choice between two mechanisms with unlike O–O lengths is unreliable. The products' complex is the lowest oxidised form that was found, which may lie further steps beyond the last saddle. In our own tests, three new searches in place of the one, with an earlier and less thorough way of following them up, moved 102 barriers by 4 kJ/mol (6%) on average, 13 of them by over 10, and by at most 26. Converging and vibrating the structures again in a triple-zeta basis on every atom moved 21 smaller cases' barriers by 1.2 kJ/mol (1.4%) on average, and by at most 4. The forces leave out the grid's response. Adding it, on a finer grid, moved 34 structures' free energies by 0.3 kJ/mol on average (0.4% of a typical barrier), and by at most 3.", "separate_reactants": {"about": "The zero of every level is the cluster alone at 1 mol/L, and the etchant together with its waters at 1 mol/L, each in the continuum. That leaves out the coming together of F⁻ and H₂O₂ from a dilute bath, whose free energy is −6 kJ/mol by ωB97M-V at 1 mol/L, from three waters round each. The etchant's waters are arranged as in a further search, for forms with fewer hydrogen bonds, whose softer vibrations lower the free energy. ", "cluster": {"centre": "Ge2", "centre's_charge": -0.31, "centre's_neighbours": [{"atoms": "Ge2–Si5", "group": "SiH₃, which leaves", "length_ang": 2.39, "bond_order": 0.98, "charge": 0.46}, {"atoms": "Ge2–Si1", "group": "SiH₃", "length_ang": 2.391, "bond_order": 0.98, "charge": 0.46, "angle_from_the_leaving_atom": 109}, {"atoms": "Ge2–Si3", "group": "SiH₃", "length_ang": 2.39, "bond_order": 0.98, "charge": 0.46, "angle_from_the_leaving_atom": 110}, {"atoms": "Ge2–Si4", "group": "SiH₃", "length_ang": 2.39, "bond_order": 0.98, "charge": 0.46, "angle_from_the_leaving_atom": 110}], "highest_filled_eV": -9.599, "lowest_empty_eV": 0.896}, "etchant_with_its_waters": {"molecules": "H₂O₂ + F⁻ + 3 H₂O", "highest_filled_eV": -10.671, "imaginary_modes_counted_as_real_per_cm": ["10i"]}}, "mechanism": "oxidation in several steps", "lowest_path_found": [{"point": "the reactants' complex", "molecules": "GeSi₄H₁₂ + H₂O₂ + F⁻ + 3 H₂O", "free_energy_at_25_C_kJ_per_mol": {"ωB97M-V": 38.4, "PBE0-D3(BJ)": 35.0, "r²SCAN-D4": 34.0, "LC-ωPBE-D3(BJ)": 39.4, "ωB97M-V in C-PCM": 40.5}, "energy_without_thermal_terms_by_ωB97M-V_kJ_per_mol": -31.0, "centre": "Ge2", "centre's_charge": -0.31, "centre's_neighbours": [{"atoms": "Ge2–Si5", "group": "SiH₃, which leaves", "length_ang": 2.391, "bond_order": 0.98, "charge": 0.46}, {"atoms": "Ge2–Si1", "group": "SiH₃", "length_ang": 2.391, "bond_order": 0.98, "charge": 0.45, "angle_from_the_leaving_atom": 110}, {"atoms": "Ge2–Si3", "group": "SiH₃", "length_ang": 2.393, "bond_order": 0.98, "charge": 0.46, "angle_from_the_leaving_atom": 108}, {"atoms": "Ge2–Si4", "group": "SiH₃", "length_ang": 2.391, "bond_order": 0.98, "charge": 0.45, "angle_from_the_leaving_atom": 113}], "imaginary_modes_counted_as_real_per_cm": ["63i", "7i"]}, {"point": "saddle 1", "what": "Between the two ends of its descents, Si5–F8 forms.", "unstable_mode_per_cm": "116i", "that_mode_mostly_changes": ["Si5–F8"], "free_energy_at_25_C_kJ_per_mol": {"ωB97M-V": 71.2, "PBE0-D3(BJ)": 69.2, "r²SCAN-D4": 67.0, "LC-ωPBE-D3(BJ)": 75.7, "ωB97M-V in C-PCM": 68.6}, "energy_without_thermal_terms_by_ωB97M-V_kJ_per_mol": -6.2, "centre": "Ge2", "centre's_charge": -0.35, "centre's_neighbours": [{"atoms": "Ge2–Si5", "group": "SiH₃, which leaves", "length_ang": 2.435, "bond_order": 0.88, "charge": 0.57}, {"atoms": "Ge2–Si1", "group": "SiH₃", "length_ang": 2.39, "bond_order": 0.99, "charge": 0.44, "angle_from_the_leaving_atom": 113}, {"atoms": "Ge2–Si3", "group": "SiH₃", "length_ang": 2.394, "bond_order": 0.99, "charge": 0.42, "angle_from_the_leaving_atom": 113}, {"atoms": "Ge2–Si4", "group": "SiH₃", "length_ang": 2.389, "bond_order": 0.99, "charge": 0.43, "angle_from_the_leaving_atom": 113}], "other_changing_bonds": [{"atoms": "Si5–F8", "length_ang": 2.387, "bond_order": 0.12}]}, {"point": "intermediate 1", "what": "an intermediate with the bond whole", "molecules": "GeSi₄H₁₂F⁻ + H₂O₂ + 3 H₂O", "free_energy_at_25_C_kJ_per_mol": {"ωB97M-V": 45.7, "PBE0-D3(BJ)": 46.3, "r²SCAN-D4": 43.2, "LC-ωPBE-D3(BJ)": 62.0, "ωB97M-V in C-PCM": 39.1}, "energy_without_thermal_terms_by_ωB97M-V_kJ_per_mol": -33.9, "centre": "Ge2", "centre's_charge": -0.4, "centre's_neighbours": [{"atoms": "Ge2–Si5", "group": "SiH₃(F), which leaves", "length_ang": 2.606, "bond_order": 0.66, "charge": 0.78}, {"atoms": "Ge2–Si1", "group": "SiH₃", "length_ang": 2.401, "bond_order": 1.0, "charge": 0.39, "angle_from_the_leaving_atom": 118}, {"atoms": "Ge2–Si3", "group": "SiH₃", "length_ang": 2.4, "bond_order": 1.0, "charge": 0.39, "angle_from_the_leaving_atom": 115}, {"atoms": "Ge2–Si4", "group": "SiH₃", "length_ang": 2.403, "bond_order": 1.0, "charge": 0.39, "angle_from_the_leaving_atom": 118}]}, {"point": "saddle 2", "what": "Between the two ends of its descents, Ge2–O6 forms, Si5–O6 forms, Ge2–Si5 breaks and O6–O7 breaks.", "unstable_mode_per_cm": "493i", "that_mode_mostly_changes": ["O6–O7", "Ge2–O6"], "free_energy_at_25_C_kJ_per_mol": {"ωB97M-V": 100.5, "PBE0-D3(BJ)": 99.6, "r²SCAN-D4": 70.0, "LC-ωPBE-D3(BJ)": 145.2, "ωB97M-V in C-PCM": 95.9}, "energy_without_thermal_terms_by_ωB97M-V_kJ_per_mol": 36.3, "centre": "Ge2", "centre's_charge": -0.49, "centre's_neighbours": [{"atoms": "Ge2–Si5", "group": "SiH₃(F), which leaves", "length_ang": 3.286, "bond_order": 0.17, "charge": 1.03}, {"atoms": "Ge2–Si1", "group": "SiH₃", "length_ang": 2.411, "bond_order": 1.0, "charge": 0.35, "angle_from_the_leaving_atom": 97}, {"atoms": "Ge2–Si3", "group": "SiH₃", "length_ang": 2.403, "bond_order": 1.01, "charge": 0.38, "angle_from_the_leaving_atom": 156}, {"atoms": "Ge2–Si4", "group": "SiH₃", "length_ang": 2.408, "bond_order": 1.01, "charge": 0.37, "angle_from_the_leaving_atom": 98}, {"atoms": "Ge2–O6", "group": "OH(O)", "length_ang": 2.686, "bond_order": 0.15, "charge": -0.42, "hydrogen_bonds_accepted": 0, "angle_from_the_leaving_atom": 72}], "other_changing_bonds": [{"atoms": "Si5–O6", "length_ang": 3.528, "bond_order": 0}, {"atoms": "O6–O7", "length_ang": 1.634, "bond_order": 0.84}]}, {"point": "the products' complex", "molecules": "GeSi₄H₁₂O + F⁻ + 4 H₂O", "free_energy_at_25_C_kJ_per_mol": {"ωB97M-V": -354.6, "PBE0-D3(BJ)": -334.9, "r²SCAN-D4": -347.9, "LC-ωPBE-D3(BJ)": -343.3, "ωB97M-V in C-PCM": -353.7}, "energy_without_thermal_terms_by_ωB97M-V_kJ_per_mol": -434.8, "centre": "Ge2", "centre's_charge": 0.28, "centre's_neighbours": [{"atoms": "Ge2–Si5", "group": "SiH₃(O), which leaves", "length_ang": 3.199, "bond_order": 0, "charge": 0.99}, {"atoms": "Ge2–Si1", "group": "SiH₃", "length_ang": 2.403, "bond_order": 0.96, "charge": 0.44}, {"atoms": "Ge2–Si3", "group": "SiH₃", "length_ang": 2.401, "bond_order": 0.97, "charge": 0.45}, {"atoms": "Ge2–Si4", "group": "SiH₃", "length_ang": 2.405, "bond_order": 0.96, "charge": 0.44}, {"atoms": "Ge2–O7", "group": "O(Si)", "length_ang": 1.868, "bond_order": 0.66, "charge": -0.94, "hydrogen_bonds_accepted": 2}]}], "barrier": {"at_25_C_kJ_per_mol": {"ωB97M-V": 100.5, "PBE0-D3(BJ)": 99.6, "r²SCAN-D4": 70.0, "LC-ωPBE-D3(BJ)": 145.2, "ωB97M-V in C-PCM": 95.9}, "range_over_the_methods_kJ_per_mol": 75.2, "that_range_as_percent_of_ωB97M-V's_barrier": 75, "by_ωB97M-V_it_runs": "from the separate reactants to saddle 2", "its_parts_by_ωB97M-V_kJ_per_mol": {"energy_in_a_vacuum": -24.3, "the_continuum": 60.6, "zero_point_energy": 4.5, "thermal_enthalpy": -1.1, "minus_T_times_entropy": 60.8}, "the_same_rise_by_the_structures'_B3LYP-D4_kJ_per_mol": 105.0, "the_same_rise_in_repeats_kJ_per_mol": {"ωB97M-V/def2-QZVPPD": 98.8, "ωB97M-V by Psi4": 100.5}}, "rates": [{"celsius": 25, "barrier_by_ωB97M-V_kJ_per_mol": 100.5, "log10_of_the_rate_per_second_with_1_mol_per_L_of_etchant_with_its_parts_together": {"ωB97M-V": -4.8, "PBE0-D3(BJ)": -4.7, "r²SCAN-D4": 0.5, "LC-ωPBE-D3(BJ)": -12.7, "ωB97M-V in C-PCM": -4.0}}, {"celsius": 80, "barrier_by_ωB97M-V_kJ_per_mol": 111.3, "log10_of_the_rate_per_second_with_1_mol_per_L_of_etchant_with_its_parts_together": {"ωB97M-V": -3.6, "PBE0-D3(BJ)": -3.5, "r²SCAN-D4": 0.9, "LC-ωPBE-D3(BJ)": -10.2, "ωB97M-V in C-PCM": -2.9}}], "another_path": {"mechanism": "oxidation in several steps", "points": ["the reactants' complex", "saddle 1", "intermediate 1", {"point": "held point 1", "what": "No lower saddle was found for this part, in which Ge2–Si5 breaks. In its place this is the structure relaxed with Ge2–Si5 held apart, from which DFT falls to the bonded side when it's let go.", "force_left_on_that_bond_eV_per_ang": 0.07, "free_energy_at_25_C_kJ_per_mol": {"ωB97M-V": 50.7, "PBE0-D3(BJ)": 59.2, "r²SCAN-D4": 56.5, "LC-ωPBE-D3(BJ)": 81.9, "ωB97M-V in C-PCM": 43.5}, "energy_without_thermal_terms_by_ωB97M-V_kJ_per_mol": -21.1, "centre": "Ge2", "centre's_charge": -0.6, "centre's_neighbours": [{"atoms": "Ge2–Si5", "group": "SiH₃(F), which leaves", "length_ang": 3.908, "bond_order": 0, "charge": 1.06}, {"atoms": "Ge2–Si1", "group": "SiH₃", "length_ang": 2.419, "bond_order": 1.02, "charge": 0.35, "angle_from_the_leaving_atom": 83}, {"atoms": "Ge2–Si3", "group": "SiH₃", "length_ang": 2.419, "bond_order": 1.02, "charge": 0.35, "angle_from_the_leaving_atom": 83}, {"atoms": "Ge2–Si4", "group": "SiH₃", "length_ang": 2.416, "bond_order": 1.02, "charge": 0.37, "angle_from_the_leaving_atom": 175}]}, {"point": "intermediate 2", "what": "an intermediate with the bond broken and nothing in its place", "molecules": "GeSi₃H₉⁻ + SiH₃F + H₂O₂ + 3 H₂O", "free_energy_at_25_C_kJ_per_mol": {"ωB97M-V": 38.1, "PBE0-D3(BJ)": 48.2, "r²SCAN-D4": 40.2, "LC-ωPBE-D3(BJ)": 67.8, "ωB97M-V in C-PCM": 29.3}, "energy_without_thermal_terms_by_ωB97M-V_kJ_per_mol": -40.5, "centre": "Ge2", "centre's_charge": -0.59, "centre's_neighbours": [{"atoms": "Ge2–Si5", "group": "SiH₃(F), which leaves", "length_ang": 4.172, "bond_order": 0, "charge": 1.06}, {"atoms": "Ge2–Si1", "group": "SiH₃", "length_ang": 2.413, "bond_order": 1.01, "charge": 0.36, "angle_from_the_leaving_atom": 77}, {"atoms": "Ge2–Si3", "group": "SiH₃", "length_ang": 2.413, "bond_order": 1.02, "charge": 0.37, "angle_from_the_leaving_atom": 171}, {"atoms": "Ge2–Si4", "group": "SiH₃", "length_ang": 2.414, "bond_order": 1.01, "charge": 0.35, "angle_from_the_leaving_atom": 92}]}, {"point": "saddle 3", "what": "Between the two ends of its descents, Ge2–O7 forms, Si5–O7 forms, O6–O7 breaks and H26 moves from O9 to O6.", "unstable_mode_per_cm": "520i", "that_mode_mostly_changes": ["O6–O7", "Ge2–O7"], "free_energy_at_25_C_kJ_per_mol": {"ωB97M-V": 103.1, "PBE0-D3(BJ)": 97.1, "r²SCAN-D4": 63.6, "LC-ωPBE-D3(BJ)": 149.0, "ωB97M-V in C-PCM": 100.2}, "energy_without_thermal_terms_by_ωB97M-V_kJ_per_mol": 32.7, "centre": "Ge2", "centre's_charge": -0.5, "centre's_neighbours": [{"atoms": "Ge2–Si5", "group": "SiH₃(F), which leaves", "length_ang": 3.415, "bond_order": 0.12, "charge": 1.02}, {"atoms": "Ge2–Si1", "group": "SiH₃", "length_ang": 2.412, "bond_order": 0.99, "charge": 0.36, "angle_from_the_leaving_atom": 98}, {"atoms": "Ge2–Si3", "group": "SiH₃", "length_ang": 2.401, "bond_order": 1.01, "charge": 0.39, "angle_from_the_leaving_atom": 161}, {"atoms": "Ge2–Si4", "group": "SiH₃", "length_ang": 2.406, "bond_order": 1.01, "charge": 0.37, "angle_from_the_leaving_atom": 89}, {"atoms": "Ge2–O7", "group": "OH(O)", "length_ang": 2.636, "bond_order": 0.19, "charge": -0.44, "hydrogen_bonds_accepted": 0, "angle_from_the_leaving_atom": 68}], "other_changing_bonds": [{"atoms": "Si5–O7", "length_ang": 3.461, "bond_order": 0}, {"atoms": "O6–O7", "length_ang": 1.666, "bond_order": 0.82}]}, "the products' complex"], "barrier_at_25_C_kJ_per_mol": {"ωB97M-V": 103.1, "PBE0-D3(BJ)": 97.1, "r²SCAN-D4": 67.0, "LC-ωPBE-D3(BJ)": 149.0, "ωB97M-V in C-PCM": 100.2}}, "a_third_path": {"mechanism": "oxidation in several steps", "points": ["the reactants' complex", {"point": "saddle 4", "what": "Between the two ends of its descents, Si5–O6 forms, H27 moves from O6 to O9 and H31 moves from O9 to F8.", "unstable_mode_per_cm": "486i", "that_mode_mostly_changes": ["O6–H27", "F8–H31", "O9–H31", "O9–H27"], "free_energy_at_25_C_kJ_per_mol": {"ωB97M-V": 92.7, "PBE0-D3(BJ)": 88.2, "r²SCAN-D4": 75.8, "LC-ωPBE-D3(BJ)": 98.7, "ωB97M-V in C-PCM": 82.5}, "energy_without_thermal_terms_by_ωB97M-V_kJ_per_mol": 20.9, "centre": "Ge2", "centre's_charge": -0.29, "centre's_neighbours": [{"atoms": "Ge2–Si5", "group": "SiH₃(O), which leaves", "length_ang": 2.395, "bond_order": 0.95, "charge": 0.54}, {"atoms": "Ge2–Si1", "group": "SiH₃", "length_ang": 2.395, "bond_order": 0.98, "charge": 0.43, "angle_from_the_leaving_atom": 108}, {"atoms": "Ge2–Si3", "group": "SiH₃", "length_ang": 2.392, "bond_order": 0.99, "charge": 0.44, "angle_from_the_leaving_atom": 108}, {"atoms": "Ge2–Si4", "group": "SiH₃", "length_ang": 2.386, "bond_order": 0.98, "charge": 0.45, "angle_from_the_leaving_atom": 121}], "other_changing_bonds": [{"atoms": "Si5–O6", "length_ang": 2.184, "bond_order": 0.21}, {"atoms": "O6–H27", "length_ang": 1.338, "bond_order": 0.32}, {"atoms": "F8–H31", "length_ang": 1.172, "bond_order": 0.38}, {"atoms": "O9–H27", "length_ang": 1.111, "bond_order": 0.53}, {"atoms": "O9–H31", "length_ang": 1.179, "bond_order": 0.45}]}, {"point": "intermediate 3", "what": "an intermediate with the bond whole", "molecules": "GeSi₄H₁₃O₂⁻ + HF + 3 H₂O", "free_energy_at_25_C_kJ_per_mol": {"ωB97M-V": 78.9, "PBE0-D3(BJ)": 75.0, "r²SCAN-D4": 70.7, "LC-ωPBE-D3(BJ)": 90.6, "ωB97M-V in C-PCM": 69.4}, "energy_without_thermal_terms_by_ωB97M-V_kJ_per_mol": 5.1, "centre": "Ge2", "centre's_charge": -0.39, "centre's_neighbours": [{"atoms": "Ge2–Si5", "group": "SiH₃(O), which leaves", "length_ang": 2.563, "bond_order": 0.69, "charge": 0.69}, {"atoms": "Ge2–Si1", "group": "SiH₃", "length_ang": 2.394, "bond_order": 1.0, "charge": 0.41, "angle_from_the_leaving_atom": 121}, {"atoms": "Ge2–Si3", "group": "SiH₃", "length_ang": 2.396, "bond_order": 1.0, "charge": 0.4, "angle_from_the_leaving_atom": 113}, {"atoms": "Ge2–Si4", "group": "SiH₃", "length_ang": 2.396, "bond_order": 1.0, "charge": 0.4, "angle_from_the_leaving_atom": 112}]}, {"point": "saddle 5", "what": "Between the two ends of its descents, Ge2–Si5 breaks.", "unstable_mode_per_cm": "153i", "that_mode_mostly_changes": ["Ge2–Si5"], "free_energy_at_25_C_kJ_per_mol": {"ωB97M-V": 104.2, "PBE0-D3(BJ)": 98.7, "r²SCAN-D4": 82.0, "LC-ωPBE-D3(BJ)": 127.3, "ωB97M-V in C-PCM": 100.0}, "energy_without_thermal_terms_by_ωB97M-V_kJ_per_mol": 22.1, "centre": "Ge2", "centre's_charge": -0.41, "centre's_neighbours": [{"atoms": "Ge2–Si5", "group": "SiH₃(O), which leaves", "length_ang": 2.62, "bond_order": 0.58, "charge": 0.75}, {"atoms": "Ge2–Si1", "group": "SiH₃", "length_ang": 2.4, "bond_order": 0.99, "charge": 0.4, "angle_from_the_leaving_atom": 103}, {"atoms": "Ge2–Si3", "group": "SiH₃", "length_ang": 2.401, "bond_order": 0.99, "charge": 0.4, "angle_from_the_leaving_atom": 134}, {"atoms": "Ge2–Si4", "group": "SiH₃", "length_ang": 2.398, "bond_order": 1.0, "charge": 0.4, "angle_from_the_leaving_atom": 109}], "other_changing_bonds": [{"atoms": "Si5–O6", "length_ang": 1.786, "bond_order": 0.52}]}, {"point": "intermediate 4", "what": "an intermediate with the bond broken and nothing in its place", "molecules": "GeSi₃H₉⁻ + SiH₄O₂ + HF + 3 H₂O", "free_energy_at_25_C_kJ_per_mol": {"ωB97M-V": 67.4, "PBE0-D3(BJ)": 68.9, "r²SCAN-D4": 62.9, "LC-ωPBE-D3(BJ)": 94.3, "ωB97M-V in C-PCM": 56.8}, "energy_without_thermal_terms_by_ωB97M-V_kJ_per_mol": -8.2, "centre": "Ge2", "centre's_charge": -0.62, "centre's_neighbours": [{"atoms": "Ge2–Si5", "group": "SiH₃(O), which leaves", "length_ang": 4.119, "bond_order": 0, "charge": 1.0}, {"atoms": "Ge2–Si1", "group": "SiH₃", "length_ang": 2.413, "bond_order": 1.01, "charge": 0.37, "angle_from_the_leaving_atom": 76}, {"atoms": "Ge2–Si3", "group": "SiH₃", "length_ang": 2.413, "bond_order": 1.01, "charge": 0.37, "angle_from_the_leaving_atom": 169}, {"atoms": "Ge2–Si4", "group": "SiH₃", "length_ang": 2.411, "bond_order": 1.02, "charge": 0.37, "angle_from_the_leaving_atom": 93}]}, {"point": "saddle 6", "what": "Between the two ends of its descents, Ge2–O6 forms, O6–O7 breaks, H26 moves from O9 to O10, H28 moves from O10 to O7 and H31 moves from O11 to O9.", "unstable_mode_per_cm": "42i", "that_mode_mostly_changes": ["Ge2–O6"], "free_energy_at_25_C_kJ_per_mol": {"ωB97M-V": 101.0, "PBE0-D3(BJ)": 98.1, "r²SCAN-D4": 82.1, "LC-ωPBE-D3(BJ)": 133.5, "ωB97M-V in C-PCM": 92.8}, "energy_without_thermal_terms_by_ωB97M-V_kJ_per_mol": 22.2, "centre": "Ge2", "centre's_charge": -0.52, "centre's_neighbours": [{"atoms": "Ge2–Si5", "group": "SiH₃(O), which leaves", "length_ang": 3.076, "bond_order": 0.22, "charge": 0.91}, {"atoms": "Ge2–Si1", "group": "SiH₃", "length_ang": 2.409, "bond_order": 1.01, "charge": 0.36, "angle_from_the_leaving_atom": 102}, {"atoms": "Ge2–Si3", "group": "SiH₃", "length_ang": 2.412, "bond_order": 1.0, "charge": 0.36, "angle_from_the_leaving_atom": 110}, {"atoms": "Ge2–Si4", "group": "SiH₃", "length_ang": 2.412, "bond_order": 1.01, "charge": 0.37, "angle_from_the_leaving_atom": 144}, {"atoms": "Ge2–O6", "group": "O(O)(Si)", "length_ang": 2.928, "bond_order": 0.06, "charge": -0.54, "hydrogen_bonds_accepted": 1, "angle_from_the_leaving_atom": 33}], "other_changing_bonds": [{"atoms": "O6–O7", "length_ang": 1.501, "bond_order": 0.95}]}, "the products' complex"], "barrier_at_25_C_kJ_per_mol": {"ωB97M-V": 104.2, "PBE0-D3(BJ)": 98.7, "r²SCAN-D4": 82.1, "LC-ωPBE-D3(BJ)": 133.5, "ωB97M-V in C-PCM": 100.0}}, "a_fourth_path": {"mechanism": "oxidation in several steps", "points": ["the reactants' complex", "saddle 4", "intermediate 3", {"point": "saddle 7", "what": "Between the two ends of its descents, Ge2–O6 forms, Ge2–Si5 breaks, O6–O7 breaks, H28 moves from O10 to O11, H29 moves from F8 to O10 and H30 moves from O11 to O7.", "unstable_mode_per_cm": "283i", "that_mode_mostly_changes": ["O6–O7", "Ge2–O6"], "free_energy_at_25_C_kJ_per_mol": {"ωB97M-V": 109.1, "PBE0-D3(BJ)": 98.7, "r²SCAN-D4": 70.3, "LC-ωPBE-D3(BJ)": 142.4, "ωB97M-V in C-PCM": 97.5}, "energy_without_thermal_terms_by_ωB97M-V_kJ_per_mol": 36.2, "centre": "Ge2", "centre's_charge": -0.45, "centre's_neighbours": [{"atoms": "Ge2–Si5", "group": "SiH₃(O), which leaves", "length_ang": 2.868, "bond_order": 0.34, "charge": 0.85}, {"atoms": "Ge2–Si1", "group": "SiH₃", "length_ang": 2.403, "bond_order": 1.0, "charge": 0.39, "angle_from_the_leaving_atom": 130}, {"atoms": "Ge2–Si3", "group": "SiH₃", "length_ang": 2.405, "bond_order": 1.01, "charge": 0.38, "angle_from_the_leaving_atom": 117}, {"atoms": "Ge2–Si4", "group": "SiH₃", "length_ang": 2.408, "bond_order": 0.99, "charge": 0.38, "angle_from_the_leaving_atom": 100}, {"atoms": "Ge2–O6", "group": "O(O)(Si)", "length_ang": 2.809, "bond_order": 0.11, "charge": -0.55, "hydrogen_bonds_accepted": 1, "angle_from_the_leaving_atom": 35}], "other_changing_bonds": [{"atoms": "O6–O7", "length_ang": 1.58, "bond_order": 0.88}, {"atoms": "O7–H30", "length_ang": 1.769, "bond_order": 0.09}, {"atoms": "F8–H29", "length_ang": 1.054, "bond_order": 0.5}, {"atoms": "O10–H29", "length_ang": 1.329, "bond_order": 0.32}]}, "the products' complex"], "barrier_at_25_C_kJ_per_mol": {"ωB97M-V": 109.1, "PBE0-D3(BJ)": 98.7, "r²SCAN-D4": 75.8, "LC-ωPBE-D3(BJ)": 142.4, "ωB97M-V in C-PCM": 97.5}}, "net_reaction": {"about": "That bond's reaction with the neutral reagent, between separate molecules in the continuum with no explicit water, each at 1 mol/L but for water, which is pure. The path's own products may differ from these, as by taking up water. Against eight measured equilibria, ωB97M-V's net reactions are 28 kJ/mol (109%) too favourable for the four in which HF replaces a borate's OH, and 6 (47%) off on average for the rest.", "smiles": "OO + [SiH3][Ge]([SiH3])([SiH3])[SiH3] >> O + [SiH3][O][Ge]([SiH3])([SiH3])[SiH3]", "free_energy_at_25_C_kJ_per_mol": {"ωB97M-V": -399.5, "PBE0-D3(BJ)": -378.0, "r²SCAN-D4": -389.4, "LC-ωPBE-D3(BJ)": -391.3, "CCSD(T)": -404.0, "ωB97M-V in C-PCM": -398.9}, "energy_without_thermal_terms_by_ωB97M-V_kJ_per_mol": -412.7}, "other_saddles_or_held_points": {"about": "These are the structures' own B3LYP-D4 energies, with no thermal terms, above the reactants' complex. None is on the paths above.", "list": [{"between": ["the products' complex", "intermediate 4"], "is_a_saddle": true, "energy_kJ_per_mol": 58.2, "changing_bonds_ang": ["Ge–O 2.84", "O–O 1.53", "F–H 1.05", "O–H 1.34"]}, {"between": ["the reactants' complex", "the products' complex"], "is_a_saddle": true, "energy_kJ_per_mol": 75.1, "changing_bonds_ang": ["Ge–Si 2.57", "Ge–O 2.64", "Si–O 1.80", "O–O 1.67", "O–H 1.49", "F–H 0.99"]}]}, "starts_in_the_search": 15028, "series": ["Ge–SiH₃, with H or SiH₃ on the centre, in which what changes is the number of SiH₃ groups on the centre", "Ge–SiH₃, with OH or SiH₃ on the centre, in which what changes is the number of SiH₃ groups on the centre", "Ge–SiH₃, with F or SiH₃ on the centre, in which what changes is the number of SiH₃ groups on the centre", "Ge–SiH₃, with SiH₃ or OSiH₃ on the centre, in which what changes is the number of OSiH₃ groups on the centre", "Ge(SiH₃)₃–SiH₃ with each etchant"], "structures_ang": {"the separate cluster": ["Si 1.268 1.819 0.888", "Ge 0.002 -0.004 -0.002", "Si 0.537 -2.006 1.189", "Si -2.330 0.462 0.237", "Si 0.527 -0.278 -2.317", "H 2.724 1.554 0.752", "H 0.945 3.075 0.163", "H 0.954 2.010 2.329", "H 1.985 -2.316 1.057", "H 0.217 -1.847 2.632", "H -0.244 -3.152 0.654", "H -2.687 1.705 -0.496", "H -3.142 -0.658 -0.306", "H -2.676 0.644 1.672", "H -0.240 -1.415 -2.892", "H 1.978 -0.551 -2.487", "H 0.184 0.956 -3.072"], "the reactants' complex": ["Si 1.721 2.143 0.733", "Ge 1.895 0.092 -0.483", "Si 4.198 -0.554 -0.537", "Si 0.680 -1.637 0.633", "Si 1.175 0.429 -2.738", "O -2.004 -0.994 -1.822", "O -3.354 -1.485 -1.660", "F -3.053 0.628 1.672", "O -1.159 1.156 3.377", "O -3.506 -1.805 0.995", "O -2.283 1.392 -0.651", "H 2.058 1.934 2.165", "H 2.653 3.155 0.169", "H 0.337 2.679 0.644", "H 5.016 0.488 -1.211", "H 4.717 -0.742 0.844", "H 4.366 -1.833 -1.277", "H 0.436 -2.784 -0.279", "H -0.616 -1.144 1.155", "H 1.491 -2.119 1.783", "H 1.015 -0.876 -3.431", "H 2.201 1.223 -3.464", "H -0.111 1.166 -2.794", "H -2.061 -0.073 -1.434", "H -3.406 -1.676 -0.678", "H -1.870 0.927 2.716", "H -0.445 0.527 3.203", "H -2.769 -2.338 1.329", "H -3.316 -0.870 1.308", "H -1.438 1.854 -0.544", "H -2.567 1.137 0.278"], "saddle 1": ["Si 2.872 2.818 1.369", "Ge 1.727 0.893 0.534", "Si 1.536 -0.601 2.394", "Si 3.201 -0.168 -1.018", "Si -0.432 1.446 -0.448", "O -3.826 0.055 -0.364", "O -4.330 -0.704 -1.484", "F -2.589 1.921 -1.352", "O -0.535 -2.656 -0.463", "O -2.190 -1.976 -2.528", "O -2.220 -1.423 1.279", "H 4.192 2.470 1.964", "H 3.115 3.808 0.283", "H 2.072 3.500 2.425", "H 1.379 -2.012 1.952", "H 0.345 -0.256 3.221", "H 2.731 -0.539 3.280", "H 3.472 0.704 -2.195", "H 4.513 -0.523 -0.410", "H 2.585 -1.427 -1.524", "H -0.142 2.694 -1.188", "H -1.259 1.605 0.767", "H -0.691 0.261 -1.287", "H -3.324 0.857 -0.804", "H -3.523 -1.182 -1.828", "H 0.295 -2.161 -0.545", "H -1.053 -2.181 0.236", "H -1.720 -1.318 -3.063", "H -1.545 -2.230 -1.818", "H -2.799 -0.876 0.688", "H -1.857 -0.798 1.925"], "intermediate 1": ["Si 3.094 2.908 0.728", "Ge 1.550 1.077 0.564", "Si 1.958 -0.090 2.621", "Si 2.709 -0.352 -0.981", "Si -0.957 1.610 0.090", "O -3.926 -0.224 -1.161", "O -3.403 -0.315 -2.500", "F -2.700 1.923 -0.248", "O -0.591 -2.611 0.071", "O -0.901 -1.252 -2.276", "O -3.277 -2.361 0.491", "H 4.495 2.517 1.067", "H 3.179 3.677 -0.549", "H 2.674 3.889 1.773", "H 1.188 -1.372 2.651", "H 1.507 0.690 3.811", "H 3.382 -0.459 2.883", "H 2.555 0.117 -2.390", "H 4.181 -0.445 -0.739", "H 2.199 -1.754 -0.949", "H -0.909 2.696 1.099", "H -1.270 0.230 0.524", "H -0.600 1.914 -1.317", "H -3.524 0.617 -0.815", "H -2.488 -0.702 -2.373", "H -0.101 -2.081 0.717", "H -1.542 -2.532 0.336", "H -0.729 -1.747 -1.434", "H -0.698 -1.882 -2.983", "H -3.510 -1.600 -0.091", "H -3.546 -2.086 1.380"], "saddle 2": ["Si -2.120 2.431 -0.484", "Ge -1.201 0.445 0.527", "Si -2.324 -1.165 -0.859", "Si -2.646 0.306 2.449", "Si 1.356 1.887 2.005", "O 0.994 -1.030 0.054", "O 2.218 -2.009 -0.410", "F 2.520 2.734 2.820", "O 0.498 -4.161 -0.764", "O 1.339 0.696 -2.092", "O 3.645 -0.784 -2.430", "H -3.606 2.472 -0.666", "H -1.785 3.661 0.298", "H -1.551 2.660 -1.847", "H -1.808 -1.138 -2.262", "H -3.812 -1.054 -0.980", "H -2.078 -2.561 -0.376", "H -4.117 0.392 2.186", "H -2.355 1.386 3.441", "H -2.452 -0.978 3.191", "H 1.411 0.544 2.608", "H 0.112 2.626 2.291", "H 1.786 1.956 0.598", "H 1.080 -0.364 -0.681", "H 2.705 -2.033 0.432", "H 1.133 -3.421 -0.628", "H -0.372 -3.760 -0.614", "H 2.229 0.348 -2.330", "H 1.499 1.581 -1.730", "H 4.461 -0.397 -2.079", "H 3.243 -1.269 -1.669"], "the products' complex": ["Si 0.816 -3.180 -1.118", "Ge 1.737 -1.169 -0.179", "Si 2.477 0.408 -1.831", "Si 3.360 -1.556 1.552", "Si -0.510 -0.698 2.049", "O -3.920 0.291 0.288", "O 0.285 -0.332 0.645", "F -1.634 2.840 -1.294", "O -1.671 0.230 -1.401", "O 0.439 2.526 0.295", "O -3.498 3.075 0.462", "H 0.174 -3.975 -0.040", "H -0.195 -2.842 -2.151", "H 1.912 -3.972 -1.732", "H 3.208 1.533 -1.199", "H 1.318 0.921 -2.601", "H 3.396 -0.320 -2.744", "H 2.945 -2.674 2.435", "H 3.525 -0.320 2.357", "H 4.648 -1.900 0.897", "H -1.443 -1.832 1.840", "H -1.265 0.503 2.471", "H 0.471 -1.075 3.099", "H -3.887 1.263 0.431", "H -0.972 -0.001 -0.760", "H -0.331 2.683 -0.313", "H -1.653 1.226 -1.422", "H 0.422 1.564 0.451", "H -3.160 0.141 -0.320", "H -4.210 3.607 0.077", "H -2.785 3.036 -0.244"], "held point 1": ["Si 2.529 2.208 -0.186", "Ge 2.038 -0.091 0.384", "Si 2.098 0.323 2.767", "Si 4.353 -0.776 0.284", "Si -1.606 1.273 0.743", "O -4.493 -0.591 -0.768", "O -4.430 -0.088 -2.115", "F -3.235 1.508 0.677", "O -0.384 -1.895 -1.374", "O -1.919 -0.340 -2.969", "O -2.622 -2.504 0.118", "H 3.679 2.865 0.518", "H 2.832 2.377 -1.643", "H 1.364 3.115 0.065", "H 2.088 -0.947 3.561", "H 0.894 1.076 3.241", "H 3.265 1.095 3.304", "H 4.855 -0.869 -1.124", "H 5.355 0.087 0.990", "H 4.562 -2.145 0.854", "H -1.057 2.400 1.521", "H -1.410 -0.022 1.419", "H -1.138 1.274 -0.653", "H -4.301 0.201 -0.227", "H -3.471 -0.228 -2.379", "H 0.272 -1.386 -0.842", "H -1.107 -2.137 -0.747", "H -1.310 -0.892 -2.408", "H -1.924 -0.771 -3.837", "H -3.267 -1.848 -0.226", "H -2.510 -2.270 1.052"], "intermediate 2": ["Si -0.383 -2.888 1.634", "Ge -0.316 -1.255 -0.140", "Si -1.123 -2.738 -1.865", "Si -2.491 -0.327 0.351", "Si 1.405 0.771 3.075", "O 1.829 1.736 0.818", "O 2.230 0.802 -0.198", "F 1.185 0.154 4.599", "O -0.349 2.836 -0.177", "O 2.145 1.906 -2.743", "O -0.586 1.742 -2.674", "H 0.707 -3.907 1.510", "H -1.641 -3.689 1.780", "H -0.171 -2.262 2.977", "H -2.338 -3.558 -1.552", "H -0.090 -3.732 -2.293", "H -1.477 -1.992 -3.114", "H -2.487 0.534 1.573", "H -2.993 0.558 -0.747", "H -3.596 -1.312 0.581", "H 2.331 -0.201 2.468", "H 0.039 0.786 2.528", "H 1.974 2.103 3.358", "H 1.015 2.188 0.424", "H 1.482 0.115 -0.206", "H -0.261 3.791 -0.320", "H -0.504 2.452 -1.078", "H 2.639 1.313 -3.329", "H 2.259 1.527 -1.840", "H 0.392 1.739 -2.825", "H -0.824 0.807 -2.575"], "saddle 3": ["Si 3.031 -2.209 -0.616", "Ge 0.945 -1.123 -1.152", "Si 0.144 -2.701 -2.774", "Si 1.764 0.552 -2.673", "Si 1.003 1.221 1.330", "O -2.962 -0.263 0.424", "O -1.475 -0.616 -0.239", "F 1.055 2.395 2.488", "O -2.445 -0.129 3.115", "O -2.682 2.498 0.303", "O -1.979 2.585 2.972", "H 3.852 -2.671 -1.779", "H 3.930 -1.324 0.185", "H 2.813 -3.427 0.223", "H 1.114 -3.107 -3.838", "H -0.298 -3.976 -2.130", "H -1.054 -2.179 -3.500", "H 2.590 0.062 -3.820", "H 2.609 1.568 -1.974", "H 0.639 1.319 -3.289", "H 2.410 0.907 1.019", "H 0.293 0.105 1.980", "H 0.281 1.837 0.206", "H -2.913 0.719 0.302", "H -1.006 -0.858 0.581", "H -2.641 -0.256 2.150", "H -1.608 -0.595 3.260", "H -1.897 2.689 -0.232", "H -2.381 2.612 1.239", "H -2.095 1.613 3.120", "H -1.035 2.754 3.119"], "saddle 4": ["Si 4.195 -0.065 -0.687", "Ge 1.934 0.365 -0.025", "Si 1.958 2.629 0.748", "Si 1.496 -1.048 1.848", "Si 0.557 0.265 -1.981", "O -1.076 -0.414 -0.699", "O -0.854 -1.746 -0.168", "F -4.671 -1.565 -0.241", "O -3.204 -0.716 -1.869", "O -2.847 -1.553 1.736", "O -1.853 1.067 1.424", "H 4.321 -1.403 -1.330", "H 4.668 0.951 -1.665", "H 5.122 -0.038 0.478", "H 2.349 3.547 -0.357", "H 0.620 3.054 1.238", "H 2.931 2.818 1.858", "H 0.183 -0.792 2.487", "H 2.543 -0.777 2.877", "H 1.602 -2.487 1.496", "H 0.361 -1.062 -2.623", "H 1.607 0.835 -2.936", "H -0.493 1.306 -2.163", "H -1.507 0.607 0.612", "H -1.515 -1.782 0.571", "H -3.520 0.146 -2.181", "H -2.228 -0.546 -1.368", "H -3.586 -1.585 1.083", "H -2.638 -0.597 1.813", "H -2.492 1.714 1.090", "H -3.963 -1.128 -1.066"], "intermediate 3": ["Si -2.167 -2.271 -2.799", "Ge -0.621 -0.784 -1.735", "Si -0.610 1.133 -3.171", "Si 1.515 -1.769 -2.188", "Si -0.897 -0.171 0.739", "O -1.002 0.515 2.535", "O -0.806 -0.522 3.530", "F -2.953 1.730 3.281", "O 2.200 1.909 -0.036", "O 1.310 2.151 2.617", "O 1.850 -0.115 4.062", "H -3.559 -1.737 -2.742", "H -2.195 -3.600 -2.120", "H -1.875 -2.537 -4.238", "H -0.221 0.863 -4.586", "H -1.947 1.795 -3.218", "H 0.346 2.162 -2.660", "H 1.658 -3.103 -1.534", "H 1.834 -1.967 -3.632", "H 2.605 -0.912 -1.628", "H 0.463 -0.682 1.038", "H -2.034 -1.097 0.965", "H -1.160 1.251 0.384", "H 1.860 0.722 3.534", "H 0.161 -0.426 3.748", "H 2.391 0.986 -0.271", "H 1.532 2.185 -0.683", "H 1.633 2.086 1.690", "H 0.424 1.726 2.595", "H 2.402 -0.735 3.563", "H -2.135 1.216 2.959"], "saddle 5": ["Si -3.617 0.127 0.788", "Ge -1.423 -0.361 -0.055", "Si -1.063 1.398 -1.649", "Si -1.841 -2.236 -1.490", "Si -0.131 -1.174 2.075", "O 1.173 -0.411 1.124", "O 2.527 -0.498 1.773", "F 3.373 0.674 -2.053", "O 1.061 2.415 1.355", "O 3.619 1.708 0.532", "O 2.019 -1.179 -1.309", "H -4.683 0.145 -0.256", "H -4.040 -0.874 1.810", "H -3.654 1.459 1.459", "H -0.879 2.720 -0.977", "H -2.192 1.572 -2.609", "H 0.162 1.164 -2.465", "H -2.107 -3.478 -0.708", "H -0.651 -2.522 -2.347", "H -2.994 -2.061 -2.421", "H -1.127 -2.309 1.979", "H 0.873 -1.914 2.925", "H -0.731 -0.180 3.011", "H 1.605 -0.921 -0.441", "H 2.975 0.267 1.322", "H 0.912 1.452 1.242", "H 0.410 2.842 0.777", "H 3.583 1.465 -0.414", "H 2.776 2.184 0.703", "H 1.282 -1.366 -1.911", "H 2.783 -0.110 -1.768"], "intermediate 4": ["Si -2.952 0.396 0.678", "Ge -1.190 0.158 -0.953", "Si -2.329 1.436 -2.655", "Si -1.927 -1.987 -1.773", "Si 0.421 -1.491 2.459", "O 1.910 -1.568 1.646", "O 2.924 -0.992 2.515", "F 3.883 0.717 -1.297", "O 0.854 2.270 0.873", "O 3.364 1.333 1.394", "O 2.083 -0.863 -1.022", "H -4.345 0.124 0.199", "H -2.769 -0.501 1.861", "H -3.002 1.780 1.245", "H -2.342 2.900 -2.345", "H -3.761 1.085 -2.920", "H -1.653 1.329 -3.986", "H -1.598 -3.100 -0.829", "H -1.251 -2.354 -3.057", "H -3.391 -2.134 -2.051", "H -0.491 -2.173 1.521", "H 0.541 -2.221 3.742", "H 0.048 -0.083 2.698", "H 2.114 -1.162 -0.082", "H 3.104 -0.098 2.069", "H 0.393 1.601 0.316", "H 0.863 3.072 0.328", "H 3.730 1.186 0.500", "H 2.464 1.710 1.221", "H 1.199 -0.422 -1.087", "H 3.107 0.052 -1.206"], "saddle 6": ["Si -0.214 -2.593 -0.629", "Ge -1.451 -0.647 0.067", "Si -3.648 -1.629 -0.105", "Si -1.140 -0.971 2.437", "Si -0.973 1.312 -2.256", "O 0.443 1.126 -1.291", "O 1.647 1.775 -1.910", "F 1.808 3.833 -0.095", "O 2.792 0.566 1.981", "O 3.294 -0.114 -0.630", "O 0.784 2.176 1.277", "H -0.398 -2.875 -2.087", "H -0.503 -3.892 0.057", "H 1.262 -2.391 -0.461", "H -3.825 -2.994 0.483", "H -4.084 -1.758 -1.530", "H -4.697 -0.785 0.548", "H -1.805 0.094 3.250", "H 0.304 -0.918 2.825", "H -1.646 -2.262 3.002", "H -1.464 0.075 -2.904", "H -0.449 2.170 -3.357", "H -2.065 2.086 -1.626", "H 0.387 1.643 0.552", "H 1.735 2.588 -1.355", "H 3.012 0.260 1.063", "H 2.405 -0.209 2.418", "H 2.772 0.551 -1.133", "H 2.832 -0.953 -0.784", "H 1.366 3.142 0.569", "H 1.520 1.594 1.625"], "saddle 7": ["Si 2.113 -1.866 1.448", "Ge 0.889 0.202 1.456", "Si -1.042 -0.335 2.785", "Si 2.169 1.499 3.030", "Si 0.530 2.129 -0.637", "O 0.374 0.535 -1.285", "O 0.122 0.543 -2.845", "F -3.420 -0.825 -1.200", "O -2.518 1.199 -2.811", "O -1.210 -1.657 -0.881", "O -0.133 -2.146 -3.324", "H 2.353 -2.483 2.789", "H 3.462 -1.685 0.834", "H 1.425 -2.911 0.633", "H -1.917 0.863 2.957", "H -1.895 -1.382 2.151", "H -0.748 -0.824 4.167", "H 1.576 2.858 3.215", "H 2.297 0.918 4.401", "H 3.563 1.722 2.544", "H -0.498 2.656 0.302", "H 1.886 2.593 -0.242", "H 0.253 2.901 -1.892", "H -0.646 -0.847 -0.805", "H -0.843 0.789 -2.864", "H -2.939 0.538 -2.219", "H -2.653 2.052 -2.371", "H -0.897 -2.049 -1.736", "H -2.452 -1.215 -1.050", "H 0.072 -1.179 -3.248", "H 0.727 -2.592 -3.302"]}, "run_times": ["search by a learned potential (OrbMol-v2) plus a model of solvation, 3 runs (31 atoms): 347 to 1,063 s each on 32 vCPUs (AMD EPYC, Intel Xeon).", "convergence of saddles, with the descents to their ends, by B3LYP-D4 in C-PCM water, in PySCF, 11 runs (31 atoms): 717 to 4,601 s each on 16 vCPUs (AMD EPYC, Intel Xeon).", "relaxation of the lowest candidates by B3LYP-D4 in C-PCM water, in PySCF, 6 runs (31 atoms): 615 to 819 s each on 16 vCPUs (AMD EPYC, Intel Xeon).", "vibrations by B3LYP-D4 in C-PCM water, in PySCF, 15 runs (31 atoms): 696 to 1,177 s each on 32 vCPUs (AMD EPYC, Intel Xeon).", "def2-TZVPD single points in PySCF, in four functionals in SMD water, and in ωB97M-V also in C-PCM and a vacuum, 17 runs (31 atoms): 624 to 1,182 s each on 8 vCPUs (AMD EPYC, Intel Xeon).", "search by a learned potential (OrbMol-v2) plus a model of solvation, 4 runs (14 to 18 atoms): 31 to 355 s each on 16 vCPUs (AMD EPYC, Intel Xeon).", "relaxation of the lowest candidates by B3LYP-D4 in C-PCM water, in PySCF, 2 runs (17 to 18 atoms): 111 to 152 s each on 8 vCPUs (AMD EPYC).", "vibrations by B3LYP-D4 in C-PCM water, in PySCF, 2 runs (17 to 18 atoms): 286 to 336 s each on 16 vCPUs (AMD EPYC).", "relaxation of the lowest candidates by B3LYP-D4 in C-PCM water, in PySCF, 3 runs (3 to 14 atoms): 17 to 152 s each on 4 vCPUs (AMD EPYC).", "vibrations by B3LYP-D4 in C-PCM water, in PySCF, 3 runs (3 to 14 atoms): 7 to 247 s each on 4 vCPUs (AMD EPYC).", "search by a learned potential (OrbMol-v2) plus a model of solvation, 2 runs (3 to 4 atoms): 10 to 60 s each on 4 vCPUs (AMD EPYC).", "ωB97M-V/def2-QZVPPD single point in SMD water, in PySCF, 14 runs (31 atoms): 209 to 578 s each on 32 vCPUs (AMD EPYC, Intel Xeon).", "def2-TZVPD single points in PySCF, in four functionals in SMD water, and in ωB97M-V also in C-PCM and a vacuum, 5 runs (3 to 18 atoms): 18 to 283 s each on 4 vCPUs (AMD EPYC).", "ωB97M-V/def2-QZVPPD single point in SMD water, in PySCF (17 atoms): 90 s on 8 vCPUs (AMD EPYC).", "ωB97M-V/def2-QZVPPD single point in SMD water, in PySCF (14 atoms): 157 s on 4 vCPUs (Intel Xeon)."]}